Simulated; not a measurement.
{"formula": "Cd5TeS4", "space_group": "I-4m2", "property": "point defect", "of": {"defect": "Te on S's site", "site": ["S", "4f", 0, 0.5, 0.6418]}, "method": {"name": "HSE06 supercell at one k-point, with the atoms held where r²SCAN+rVV10 left them after a search in PBEsol, and corrected for its size", "program": "VASP 6.6.1, with our DFT code for the band gap and the permittivities, and pydefect 0.10.1 for the correction"}, "notes": ["Charges from +2 to −2 were calculated, in a supercell of 50 atoms whose images lie 9.5 Å apart. There, at one mean-value k-point, away from Γ, VASP relaxed 17 defect structures with PBEsol, and then, with r²SCAN+rVV10, the best at each charge that the defect held. A relaxation stops, often at its first step in the second functional, once it is predicted to gain under 4 meV more in the first or 8 meV in the second, and that gain is counted. One that runs out of steps may have up to 50 meV left. The size correction (after Kumagai and Oba) uses a static permittivity of 9.4 to 9.6 by axis. Of two sites it is on the one that is lowest at a charge of 0, by 0.10 eV in PBEsol. Its other charges were started only there, and on another site its levels may differ.", "An electron that might trap itself beside it wasn't sought. Only the nearest neighbours are listed, so longer bonds may be left out.", "The remaining notes are on the crystal's structure and ground state.", "Without spin–orbit coupling, a narrow gap in r²SCAN+rVV10 of a compound of Sb, Te, Hg or Tl can be too wide as well as too narrow.", "With spin–orbit coupling a gap in r²SCAN+rVV10 is usually too narrow, so it needn't be nearer the real one than the gap without."], "caution": "The crystal's structure or ground state is in some doubt; see the notes after the results.", "values": {"host_band_gap_eV": 1.38, "stable_charges": [0], "transition_levels": []}, "structure": {"cell": {"a": 4.256, "c": 29.538}, "sites": [["Cd", "2a", 0, 0, 0], ["Cd", "4e", 0, 0, 0.1896], ["Cd", "4e", 0, 0, 0.4056], ["Te", "2c", 0, 0.5, 0.25], ["S", "4f", 0, 0.5, 0.0472], ["S", "4f", 0, 0.5, 0.6418]], "relaxed_in": "r²SCAN+rVV10", "starting_structure": "a calculated one from the Materials Project"}, "ground_state": {"method": "r²SCAN+rVV10", "program": "our DFT code", "energy_above_hull_meV_per_atom": 23, "magnetic_order": "none"}, "notes_on_the_results": {"notes": ["VASP then ran HSE06 on one of the defect's structures and on the perfect cell, with the atoms held. Those are the states that were stable in r²SCAN or might become so, and the hybrid hasn't tested any other charge. The valence-band top is the perfect cell's highest level, moved by r²SCAN's step from its k-point to the true top, and the gap of 1.4 eV is HSE06's by our DFT code. These values leave out spin–orbit coupling, which narrows the ground state's gap by 0.15 eV.", "The defect is neutral at every Fermi level, with no level found in the gap. No positive state was found to be stable in the gap. No negative state was found to be stable in the gap.", "Counting from the valence-band top, the study from r²SCAN+rVV10's energies, in the same gap, has no level in the gap.", "At a charge of 0, it has 4 Cd at 2.77 to 2.80 Å, where S had 4 Cd at 2.55 Å.", "The remaining notes are on the crystal's structure and ground state.", "Learned potentials relaxed some other structures of this formula and put them higher, and DFT didn't calculate them, so one may still be lower."], "on_the_method": {"known_error": "This sort of defect wasn't checked systematically, but donors' levels deeper than 0.1 eV were 0.3 eV from measured ones on average, and anion vacancies' 0.5 eV."}}, "run_times": {"this_property": ["Our DFT code, r²SCAN single point, 2 runs (10 atoms): 16 s (49 k-points) and 19 s (144 k-points) on 4 vCPUs.", "Our DFT code, r²SCAN single point with band energies, 2 runs (10 atoms, 100 k-points): 25 s (bands at 16 k-points) and 37 s (bands at 75 k-points) on 4 vCPUs (AMD EPYC).", "Our DFT code, HSE06 single point with band energies (10 atoms, 81 k-points, bands at 1 k-point): 1.8 min on 16 vCPUs (Intel Xeon).", "Our DFT code, r²SCAN single point with band energies (10 atoms, 81 k-points, bands at 4 k-points): 7 s on 4 vCPUs (AMD EPYC 9R45).", "Our DFT code, r²SCAN DFPT Γ-point phonons, permittivity and Born charges with their ground state (10 atoms, 100 k-points, 675-point k-mesh for the density and further k-points of its own for the field's response): 9 s on one H100 GPU.", "pydefect, finite-size charge corrections, 13 runs: 2 to 4 s each on 4 vCPUs (AMD EPYC), summing to 28 s.", "Its runs, timed or not, include those on the perfect crystal, and the semilocal search for the defect's structures."]}}